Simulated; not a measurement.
{"formula": "Ca5Si2O8(CO3)", "space_group": "P2_1/c", "property": "point defect", "of": {"defect": "Si vacancy", "site": ["Si", "4e", 0.4434, 0.223, 0.3666]}, "method": {"name": "r²SCAN supercell at one k-point, searched from several starting structures in PBEsol, corrected for its size, and set against HSE06's band edges", "program": "VASP 6.6.1, with our DFT code for the band edges and the permittivity, and pydefect 0.10.1 for the correction"}, "notes": ["Only the nearest neighbours are listed, so longer bonds may be left out.", "The remaining notes are on the crystal's structure and ground state.", "The gap in r²SCAN is typically 20 to 30% too narrow, by our tests."], "caution": "Some of these results are doubtful; see the notes after them.", "structure": {"cell": {"a": 14.145, "b": 6.687, "c": 10.456, "beta": 101.35}, "sites": [["Ca", "4e", 0.0445, 0.0608, 0.2602], ["Ca", "4e", 0.111, 0.7418, 0.0323], ["Ca", "4e", 0.3262, 0.0082, 0.1333], ["Ca", "4e", 0.3308, 0.0086, 0.5458], ["Ca", "4e", 0.4264, 0.6599, 0.3595], ["Si", "4e", 0.1044, 0.2497, 0.0266], ["Si", "4e", 0.4434, 0.223, 0.3666], ["C", "4e", 0.2196, 0.6994, 0.3114], ["O", "4e", 0.0305, 0.1617, 0.8991], ["O", "4e", 0.0337, 0.1523, 0.6162], ["O", "4e", 0.1288, 0.7181, 0.2924], ["O", "4e", 0.1653, 0.0686, 0.1095], ["O", "4e", 0.17, 0.0766, 0.4769], ["O", "4e", 0.2638, 0.6974, 0.2141], ["O", "4e", 0.2703, 0.688, 0.4289], ["O", "4e", 0.3887, 0.1667, 0.7349], ["O", "4e", 0.4031, 0.505, 0.8607], ["O", "4e", 0.418, 0.1641, 0.9948], ["O", "4e", 0.4406, 0.7415, 0.1265]], "relaxed_in": "r²SCAN", "starting_structure": "a measured one from the Crystallography Open Database"}, "values": {"stable_charges": null, "transition_levels": null, "formation_energy_with_fermi_level_at_valence_band_top_eV": null, "formation_energy_with_fermi_level_in_mid_gap_eV": null}, "ground_state": {"method": "r²SCAN", "program": "our DFT code", "energy_above_hull_meV_per_atom": 0, "magnetic_order": "none"}, "notes_on_the_results": {"notes": ["Charges from +4 to −4 were calculated, in a supercell of 152 atoms whose images lie 12.4 Å apart. There, at one mean-value k-point, away from Γ, VASP relaxed 70 defect structures with PBEsol, and then, with r²SCAN, the best at each charge that the defect held. A relaxation stops, often at its first step in the second functional, once it is predicted to gain under 4 meV more in the first or 8 meV in the second, and that gain is counted. One that runs out of steps may have up to 50 meV left. The size correction (after Kumagai and Oba) uses a static permittivity of 8.6 to 11.8 by axis. Of two sites it is on the one that is lowest at a charge of −4, by 2.40 eV in PBEsol. Its other charges were started only there, and on another site its levels may differ.", "The band edges are HSE06's, by our DFT code, 6.4 eV apart. Aligned by the mean electrostatic potential, HSE06's valence-band top lies 0.78 eV below r²SCAN's, and its conduction-band bottom 0.29 eV above r²SCAN's, whose gap is 5.32 eV with the supercell's settings. Unless it is said below, a deep level stays put while those edges move, so its depth changes by that edge's shift.", "The defect's levels aren't settled, since at a charge of +3 and +2 a run didn't finish or didn't settle.", "The study goes on without counting those runs of the defect, so none of the numbers below is settled. That leaves no calculated state at a charge of +3, though one there may be stable. It may lie far lower, so any formation energy below may be far too high, and any charge beyond those that were calculated is a guess. As the Fermi level rises through the gap, the defect's charge goes from +2 to +1, then 0, then −2, then −3, then −4. (+2/+1) lies 1.25 eV above the valence-band top and 5.14 eV below the conduction-band bottom. (+1/0) lies 1.38 eV above the valence-band top and 5.01 eV below the conduction-band bottom. (0/−2) lies 2.38 eV above the valence-band top and 4.01 eV below the conduction-band bottom. It takes more than one electron at once, but there the charge −1 lies 0.06 eV higher, so near that a negative U isn't shown. (−2/−3) lies 3.15 eV above the valence-band top and 3.25 eV below the conduction-band bottom. (−3/−4) lies 3.44 eV above the valence-band top and 2.95 eV below the conduction-band bottom.", "At a charge of −4, its 4 nearest O (at first 1.63 Å away) move about 0.3 Å outwards. At a charge of −3, with one unpaired electron and 91% of the atoms' spin on two O, its 4 nearest O (at first 1.63 Å away) move by 0.1 to 0.4 Å outwards. At a charge of −2, its 4 nearest O (at first 1.63 Å away) move by up to 0.5 Å outwards and 0.2 Å inwards, and two O have formed a bond of 1.50 Å. At a charge of 0, one O atom nearby moves 1.4 Å, and then has 2 O at 1.46 Å. At a charge of +1, with one unpaired electron and 98% of the atoms' spin on four O, one O atom nearby moves 2.0 Å, into the empty site, and then has 1 O at 1.43 Å, while one other O atom moves 1.2 Å, and 4 atoms have between them formed 2 O–O bonds of 1.39 to 1.43 Å.", "Formation energy, not settled: 2.77 eV with the Fermi level in mid-gap (1.82 eV at the valence-band top and −9.77 eV at the conduction-band bottom), under the conditions of growth that favour the defect most, with a chemical potential, counted from the element at 0 K, of −8.25 eV for Si, in equilibrium with O₂ gas at 1000 K and 1 bar, solid CaCO₃ from the Materials Project and solid CaO from the Materials Project. Under the conditions that favour it least, it costs 4.08 eV more. Where the energy is below zero, the defect would form until it had moved the Fermi level.", "At a charge of −2 the defect can capture an electron from the conduction-band bottom, which frees 3.25 eV. Its luminescence isn't settled, since its levels aren't, so these numbers are only for information. The atoms then move, by 5.0 amu^½ Å in mass-weighted distance, and give 3.69 eV to phonons, which is more than that, so it gives off no light. Of that relaxation, 0.17 eV is the correction for the cell's size, mostly for the ions' polarisation beyond it. The motion and its forces are only those within the cell. By the forces that set off that motion, the phonons' mean energy is 53 meV, and so the Huang–Rhys factor is 69. The two states' parabolas cross 0.01 eV up, which is the classical barrier to capture without light. Any error in HSE06's gap passes into these energies.", "At a charge of +2 at least one starting structure didn't settle, or rearranged the whole cell, and is left out. At a charge of −2 or above, the vacancy's holes can bond the anions around it in many ways. So further starting structures brought those anions together, or moved one towards the empty site. The most promising new structures, if any, were also relaxed in r²SCAN, and count where it finds them clearly lower. A still lower one isn't ruled out."], "on_the_method": {"known_error": "This sort of defect wasn't checked systematically, but donors' levels deeper than 0.1 eV were 0.4 eV from measured ones on average, and anion vacancies' 0.6 eV; formation energies were 0.5 eV off for Schottky and Frenkel pairs, nearly all in halides, and a like calculation of neutral oxygen vacancies was 0.8 eV off."}}, "run_times": {"this_property": ["Our DFT code, r²SCAN single point (76 atoms, 12 k-points): 11 s on 16 vCPUs (AMD EPYC).", "Our DFT code, HSE06 single point with band energies (76 atoms, 9 k-points, bands at 1 k-point): 6.3 min on 32 vCPUs (AMD EPYC).", "Our DFT code, r²SCAN single point with band energies (76 atoms, 30 k-points, bands at 4 k-points): 28 s on 16 vCPUs (AMD EPYC).", "Our DFT code, r²SCAN DFPT Γ-point phonons, permittivity and Born charges with their ground state (76 atoms, 12 k-points, further k-points of its own for the field's response): 6.1 min on 16 vCPUs (AMD EPYC).", "pydefect, finite-size charge corrections, 60 runs: 2 to 6 s each on 4 vCPUs, summing to 2.8 min.", "Its runs, timed or not, include those on the perfect crystal, and any on an element, but not those behind its hull of competing phases."]}}